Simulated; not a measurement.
{"formula": "Sm", "space_group": "R-3m", "property": "relaxed structure and ground state", "method": {"name": "BLYP", "program": "our DFT code", "in_general": "The crystal is relaxed with density functional theory in our DFT code, a plane-wave PAW code, using BLYP, a GGA functional, with spin. DFT starts from a learned potential's guess (PET-MAD or PET-OMat) where that lies near the starting structure, and from the starting structure too where the guess goes far. A few collinear magnetic orders are tried wherever a moment survives, and the relaxation keeps the starting symmetry unless such an order lowers it. All this is at 0 K, for perfectly ordered crystals, without zero-point energy, spin–orbit coupling, a Hubbard U or long-range dispersion forces.", "caveats": ["Holding 4f in the core can leave false steps in formation energy against La and Lu, which keep it in the valence. We haven't measured them in BLYP. A frozen 4f shell overstates the lanthanides' contraction. In our r²SCAN tests against measured cells, insulators' volumes were typically 2% too large with Pr or Nd and 1 to 2% too small with Dy to Tm, against 0.5% too large with Y, La or Lu.", "Our PAW files hold the 4f electrons of Sm in the core, as those of a trivalent ion, so its 4f moments and levels are left out unless a method treats that shell by name."]}, "notes": ["Sm is calculated as trivalent, with its 4f electrons held in the core, so their moment and levels are left out. Its PAW file is pslibrary's, regenerated by Quantum ESPRESSO 7.5's atomic code with an added f projector that was set by agreement with VASP.", "Holding 4f in the core can leave false steps in formation energy against La and Lu, which keep it in the valence. We haven't measured them in BLYP. A frozen 4f shell overstates the lanthanides' contraction. In our r²SCAN tests against measured cells, insulators' volumes were typically 2% too large with Pr or Nd and 1 to 2% too small with Dy to Tm, against 0.5% too large with Y, La or Lu."], "values": {"volume_Å3_per_atom": 35.38, "density_g_per_cm3": 7.06, "formation_energy_eV_per_atom": 0.0, "band_gap_eV": 0.0, "magnetic_order_without_4f_moments": "none"}, "structure": {"cell": {"a": 3.709, "c": 26.723}, "sites": [["Sm", "3a", 0, 0, 0], ["Sm", "6c", 0, 0, 0.2224]], "relaxed_in": "BLYP", "starting_structure": "a measured one from the Crystallography Open Database", "before_relaxation": {"space_group": "R-3m", "cell": {"a": 3.621, "c": 26.249}, "sites": [["Sm", "3a", 0, 0, 0], ["Sm", "6c", 0, 0, 0.2222]]}}, "measured": ["Measured at an unlisted temperature: a = 3.621 Å and c = 26.249 Å (Daane et al., Acta Crystallographica, 1954; COD 9014498). The relaxed volume is 6.8% larger. In the measured cell, the relaxed fractional coordinates put every atom within 0.01 Å of its measured place."], "notes_on_the_results": {"notes": ["Relaxed Sm: space group R-3m, 3 atoms in the primitive cell, 35.38 Å³ per atom, 7.06 g/cm³", "Neighbours: Sm1 has 12 Sm (6 at 3.66 and 6 at 3.71 Å) [cuboctahedron]. Sm2 has 12 Sm (3 at 3.66, 3 at 3.67 and 6 at 3.71 Å) [anticuboctahedron].", "Formation energy: 0.000 eV per atom, from rhombohedral Sm (space group R-3m).", "Magnetism: no moments. No lower state came from starting with parallel or opposed spins. Sm's 4f moment is left out, since its 4f electrons are held in the core.", "Band gap (BLYP): none, so it is a metal. The density of states at the Fermi level, averaged over about 0.1 eV, is 1.40 per eV per atom."]}, "run_times": {"this_calculation": ["Our DFT code, BLYP single point, 8 runs: from 2 s (3 atoms, 100 k-points, spin-polarised) to 16 s (6 atoms, 196 k-points, spin-polarised, light settings) on 4 vCPUs, summing to 64 s.", "Our DFT code, BLYP relaxation, 2 runs (3 atoms, 432 k-points): 12 s (7 steps) and 13 s (2 steps) on 4 vCPUs.", "Our DFT code, BLYP relaxation (3 atoms, 2,700 k-points, 4 steps): 8 s on 16 vCPUs (AMD EPYC).", "Our DFT code, BLYP single point with band energies (3 atoms, 512 k-points, bands at 267 k-points): 6 s on 4 vCPUs (AMD EPYC).", "Together these used 8.5 vCPU-minutes."]}}